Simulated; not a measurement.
{"formula": "BaHgSe2", "space_group": "Pmc2_1", "property": "point defect", "of": {"defect": "Li on Hg's site", "site": ["Hg", "2b", 0.5, 0.1433, 0.5066]}, "method": {"name": "DD-RSH-CAM supercell at one k-point, with the atoms held where r²SCAN+rVV10 left them after a search in PBEsol, and corrected for its size", "program": "VASP 6.6.1, with our DFT code for the band gap and the permittivities, and pydefect 0.10.1 for the correction", "known_error": "Four deep acceptors' levels were 0.4 to 1.2 eV deeper than measured."}, "notes": ["Charges from +1 to −1 were calculated, in a supercell of 64 atoms whose images lie 11.6 Å apart. There, at one mean-value k-point, away from Γ, VASP relaxed eleven defect structures with PBEsol, and then, with r²SCAN+rVV10, the best at each charge that the defect held. A relaxation stops, often at its first step in the second functional, once it is predicted to gain under 4 meV more in the first or 8 meV in the second, and that gain is counted. One that runs out of steps may have up to 50 meV left. The size correction (after Kumagai and Oba) uses a static permittivity of 13.6 to 16.4 by axis. Of two sites it is on the one that is lowest at a charge of −1, by 0.14 eV in PBEsol. Its other charges were started only there, and on another site its levels may differ.", "VASP then ran DD-RSH-CAM on four of the defect's structures and on the perfect cell, with the atoms held. Those are the states that were stable in r²SCAN or might become so, and the hybrid hasn't tested any other charge. The valence-band top is the perfect cell's highest level, moved by r²SCAN's step from its k-point to the true top, and the gap of 1.9 eV is DD-RSH-CAM's by our DFT code. These values leave out spin–orbit coupling, which narrows the ground state's gap by 0.08 eV. DD-RSH-CAM's share of exact exchange falls from 100% at short range to 14% at long range, which is the inverse of the crystal's electronic permittivity, and is half way between at 0.4 Å.", "This Li has no valence electron left to give once the defect's charge is −1, so at +1 the further holes are on the host's atoms. Only the nearest neighbours are listed, so longer bonds may be left out.", "The remaining notes are on the crystal's structure and ground state.", "Without spin–orbit coupling, a narrow gap in r²SCAN+rVV10 of a compound of Sb, Te, Hg or Tl can be too wide as well as too narrow."], "values": {"host_band_gap_eV": 1.9, "stable_charges": [1, -1], "transition_levels": [{"charges": "+1/-1", "above_valence_band_eV": 0.67, "below_conduction_band_eV": 1.23}]}, "structure": {"cell": {"a": 4.374, "b": 14.906, "c": 7.608}, "sites": [["Ba", "2a", 0, 0.1012, 0], ["Ba", "2a", 0, 0.3916, 0.3201], ["Hg", "2b", 0.5, 0.1433, 0.5066], ["Hg", "2b", 0.5, 0.3515, 0.8395], ["Se", "2a", 0, 0.2263, 0.621], ["Se", "2b", 0.5, 0.0164, 0.2755], ["Se", "2b", 0.5, 0.2603, 0.1116], ["Se", "2b", 0.5, 0.4701, 0.6113]], "relaxed_in": "r²SCAN+rVV10", "starting_structure": "a measured one from the Crystallography Open Database"}, "ground_state": {"method": "r²SCAN+rVV10", "program": "our DFT code", "energy_above_hull_meV_per_atom": 0, "magnetic_order": "none"}, "notes_on_the_results": {"notes": ["As the Fermi level rises through the gap, the defect's charge goes from +1 to −1. (+1/−1) lies 0.67 eV above the valence-band top and 1.23 eV below the conduction-band bottom. It takes more than one electron at once (negative U), and there the charge 0 lies 0.24 eV higher.", "Counting from the valence-band top, the study from r²SCAN+rVV10's energies, in HSE06's gap of 1.6 eV, has (+1/0) at 0.36 eV; (0/−1) at 0.45 eV. That puts (+1/0) 1.21 eV and (0/−1) 1.11 eV below HSE06's conduction-band bottom. That study's energy at a charge of 0 isn't plain r²SCAN's, whose self-interaction tends to spread a carrier. The trapped hole's energy is taken from its orbital, as calculated in the same structure without that carrier.", "At a charge of −1, it has 4 Se at 2.54 to 3.00 Å, where Hg had 4 Se at 2.58 to 3.14 Å. At a charge of +1, it has 4 Se at 2.52 to 2.69 Å, where Hg had 4 Se at 2.58 to 3.14 Å, and lies 0.5 Å off the site, and 2 Se atoms have moved 0.7 to 0.8 Å towards the defect's site, and two Se have formed a bond of 2.44 Å.", "With self-interaction taken out, the study in r²SCAN traps a hole 0.45 eV from the valence-band top, at a charge of 0. Methods can differ by half an eV or more on such a carrier, even on one structure."]}, "run_times": {"this_property": ["Our DFT code, r²SCAN DFPT permittivity and Born charges with their ground state (16 atoms, 60 k-points, 180-point k-mesh for the density and further k-points of its own for the field's response): 4.8 min on 16 vCPUs (Intel Xeon).", "Our DFT code, RPA@r²SCAN dielectric matrix at one q-point with its ground state (16 atoms, 2 k-points, 2,070 empty bands, 150 eV screening cutoff): 79 s on 16 vCPUs (AMD EPYC).", "Our DFT code, DD-RSH-CAM single point (16 atoms, 30 k-points): 2.0 min on 32 vCPUs (AMD EPYC).", "Our DFT code, DD-RSH-CAM's screened stand-in single point with band energies (16 atoms, 30 k-points, bands at 2 k-points): 3.0 min on 32 vCPUs (AMD EPYC).", "Our DFT code, r²SCAN single point, 2 runs (16 atoms): 19 s (24 k-points) and 53 s (80 k-points) on 4 vCPUs (AMD EPYC).", "Our DFT code, r²SCAN single point with band energies (16 atoms, 24 k-points, bands at 44 k-points): 22 s on 16 vCPUs (Intel Xeon).", "Our DFT code, r²SCAN single point with band energies, 2 runs (16 atoms, 24 k-points): 22 s (bands at 7 k-points) and 26 s (bands at 8 k-points) on 4 vCPUs (AMD EPYC).", "Our DFT code, HSE06 single point with band energies (16 atoms, 30 k-points, bands at 2 k-points): 3.6 min on 32 vCPUs (Intel Xeon).", "Our DFT code, r²SCAN single point with band energies (16 atoms, 40 k-points, bands at 4 k-points): 28 s on 4 vCPUs (AMD EPYC).", "Our DFT code, r²SCAN DFPT Γ-point phonons, permittivity and Born charges with their ground state (16 atoms, 60 k-points, 180-point k-mesh for the density and further k-points of its own for the field's response): 4.5 min on 16 vCPUs (AMD EPYC).", "pydefect, finite-size charge corrections, 16 runs: 2 to 3 s each on 4 vCPUs, summing to 36 s.", "Its runs, timed or not, include those on the perfect crystal, and the semilocal search for the defect's structures."]}}